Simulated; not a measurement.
{"formula": "Zr2Ti4In3", "space_group": "C2/m", "property": "altermagnetism and spin splitting", "method": {"name": "r²SCAN", "program": "dft", "known_error": "Its classing of a given order agreed with a second analysis for all 137 antiferromagnets in our tests, so it is as sure as the calculated order and structure."}, "notes": ["The remaining notes are on the crystal's structure and ground state.", "r²SCAN can give a metal moments that are too large, or that the real one lacks, and can choose the wrong order."], "structure": {"cell": {"a": 10.253, "b": 4.282, "c": 9.138, "beta": 115.38}, "sites": [["Zr", "4i", 0.327, 0, 0.7738], ["Ti", "4i", 0.0022, 0, 0.6745], ["Ti", "4i", 0.3339, 0, 0.1089], ["In", "2a", 0, 0, 0], ["In", "4i", 0.3452, 0, 0.4453]], "relaxed_in": "r²SCAN", "starting_structure": "a calculated one from the Alexandria database"}, "values": {"is_altermagnet": false, "largest_spin_moment_within_a_sphere_μB": 0.83}, "ground_state": {"method": "r²SCAN", "program": "dft", "energy_above_hull_meV_per_atom": 82, "magnetic_order": "antiferromagnetic"}, "notes_on_the_results": {"notes": ["In the calculated order, spins are parallel out to 2.91 Å, and opposed in all of the Ti2–Ti2 pairs at 2.93 Å and in none of the Ti1–Ti1 pairs at 3.17 Å. An element's sites are numbered as they come in the structure. The real crystal's pattern can be another.", "It isn't an altermagnet, since a translation takes one spin's atoms to the other's, which makes the two spins' bands the same at every k-point. None of the orders that were searched is one."]}}